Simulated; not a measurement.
{"formula": "Sr2Eu2SnF10", "space_group": "I4/mmm", "property": "plasma frequency and Fermi velocity", "method": {"name": "r²SCAN", "program": "The DFT code and BoltzTraP2 26.3.1", "known_error": "In our tests on 28 metals, its plasma frequencies missed the measured ones by 13% in the median and were mostly too high, most of all in the magnets Fe and FeSn, at 1.7 and 2.6 times the measured."}, "notes": ["BoltzTraP2 interpolated the bands from 572 irreducible k-points. The sums over the Fermi surface are at 300 K, without spin–orbit coupling. The plasma frequency is Drude's, unscreened. All electrons are taken to have one mean free path λ, which isn't calculated. Correlations that make electrons heavier are left out.", "r²SCAN puts europium's filled 4f states too high, so the real crystal may be a semiconductor, with no Fermi surface.", "These are the figures of the magnetic order that is given, and can change much with that order.", "The remaining notes are on the crystal's structure and ground state.", "r²SCAN can make the volume of a compound of divalent Eu 5% too small.", "Going by its formulas, the lowest mixture of competing phases holds more trivalent Eu than the crystal does. r²SCAN binds that ion too weakly, and so puts the crystal too low against that mixture, by up to about 40 meV per atom.", "r²SCAN can choose the wrong magnetic order in a metal."], "caution": "Some of these results are doubtful; see the notes after them.", "values": {"plasma_frequency_eV": 0.72, "rms_fermi_velocity_1e5_m_per_s": 1.18, "resistivity_times_mean_free_path_1e-16_ohm_m2": 252, "lowest_plasma_frequency_eV": 0.1, "highest_plasma_frequency_eV": 0.88, "resistivity_times_mean_free_path_along_best_axis_1e-16_ohm_m2": 169, "resistivity_times_mean_free_path_along_worst_axis_1e-16_ohm_m2": null, "spin_polarisation_of_current_percent": 24}, "structure": {"cell": {"a": 4.104, "c": 29.018}, "sites": [["Sr", "4e", 0, 0, 0.2002], ["Eu", "4e", 0, 0, 0.3999], ["Sn", "2a", 0, 0, 0], ["F", "4d", 0, 0.5, 0.25], ["F", "8g", 0, 0.5, 0.0511], ["F", "8g", 0, 0.5, 0.1505]], "relaxed_in": "r²SCAN", "starting_structure": "a calculated one, made by putting other elements into a structure from the Materials Project or the Crystallography Open Database and relaxing it with the learned potential PET-OMat"}, "ground_state": {"method": "r²SCAN", "program": "dft", "energy_above_hull_meV_per_atom": 118, "magnetic_order": "ferromagnetic", "kind_of_order_is_decided_in_this_method": false}, "notes_on_the_results": {"notes": ["The plasma frequency is 0.88 eV in the ab plane and 0.10 along c, with a root mean square of 0.72.", "The resistivity times λ is 169 × 10⁻¹⁶ Ω m² in the ab plane and 12000 along c, with a harmonic mean of 252. A product of over 999 isn't given as a value, since it is only rough, and the k-mesh's noise can make it far too low.", "The mean plasma frequency is 0.57 eV for the majority spin and 0.45 eV for the minority spin, which add in squares. In these sums the two spins have 0.22 and 0.01 states per eV and atom, with root-mean-square velocities of 0.95 and 3.00 × 10⁵ m/s. With one relaxation time, the current's spin polarisation is 24%, in favour of the majority spin.", "A plasma frequency under 0.2 eV may be mostly the k-mesh's noise.", "The remaining notes are on the crystal's structure and ground state.", "The magnetic order is undecided, since the lowest states are too close to rank with confidence.", "r²SCAN puts europium's filled 4f states too high, which often closes a gap, and then makes its magnetic order unreliable. In that functional the crystal's electrons nearly fill whole bands, so the real one may well be a semiconductor.", "Spin–orbit coupling takes the ground state's density of states at the Fermi level from 0.22 to 0.80 per eV per atom. So large a change may come from a sharp peak, and is then unreliable."]}, "run_times": {"this_property": ["r²SCAN single point with band energies, 7 runs (15 atoms, 400 k-points, spin-polarised): from 35 s (bands at 40 k-points) to 3.9 min (bands at 320 k-points) on 16 vCPUs (Intel Xeon), summing to 11 min.", "BoltzTraP2, band interpolation and Boltzmann transport, 4 runs (15 atoms, 16 bands): from 6 s (40 irreducible k-points) to 8 s (572 irreducible k-points) on 4 vCPUs (AMD EPYC), summing to 28 s.", "Together these used 3.0 vCPU-hours."]}}